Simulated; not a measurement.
{"formula": "Ni3Rh2Ir2", "space_group": "C2/m", "property": "electric field gradients and quadrupole couplings", "method": {"name": "r²SCAN", "program": "our DFT code", "known_error": "These runs use our DFT code's usual PAW data, as the ground state did."}, "notes": ["The gradients are for atoms at rest. Vzz is the tensor's principal value of largest size. A coupling is the size of eQVzz/h, for the isotope's tabulated quadrupole moment Q (Stone, IAEA, INDC(NDS)-0833, 2021). A site's number counts its element's sites in the structure's order.", "Spin–orbit coupling is left out, which can move the gradients at and beside Ir. In our tests it moved some heavy elements' by next to nothing, and Bi's in Bi₂Se₃ by over half.", "The gradients are those of the magnetic state, whose order, uneven filling of the orbitals or slight distortion can give a site a gradient or an asymmetry that the structure's symmetry forbids. Where it makes a site's atoms differ, the largest is given. An NQR line leaves out the hyperfine field of that order, which would split it.", "The remaining notes are on the crystal's structure and ground state.", "r²SCAN can give a metal moments that are too large, or that the real one lacks, and can choose the wrong order."], "caution": "Some of these results are doubtful; see the notes after them.", "structure": {"cell": {"a": 8.321, "b": 3.66, "c": 5.845, "beta": 97.16}, "sites": [["Ni", "2a", 0, 0, 0], ["Ni", "4i", 0.1444, 0, 0.431], ["Rh", "4i", 0.4305, 0, 0.2855], ["Ir", "4i", 0.2845, 0, 0.8495]], "relaxed_in": "r²SCAN", "starting_structure": "a calculated one from the Alexandria database"}, "values": {"sites": {"Ni1": {"Vzz_1e21_V_per_m2": -1.46, "asymmetry": 0.01, "isotope": "61Ni", "quadrupole_coupling_size_MHz": 5.7, "highest_NQR_line_MHz": 2.85}, "Ni2": {"Vzz_1e21_V_per_m2": 1.4, "asymmetry": 0.15, "isotope": "61Ni", "quadrupole_coupling_size_MHz": 5.49, "highest_NQR_line_MHz": 2.75}, "Rh": {"Vzz_1e21_V_per_m2": -1.38, "asymmetry": 0.46}, "Ir": {"Vzz_1e21_V_per_m2": -3.81, "asymmetry": 0.33, "Vzz_axis": "at 17° to its shortest bond (to Ni)", "isotope": "191Ir", "quadrupole_coupling_size_MHz": 75.2, "highest_NQR_line_MHz": 38.3}}}, "ground_state": {"method": "r²SCAN", "program": "our DFT code", "energy_above_hull_meV_per_atom": 36, "magnetic_order": "ferromagnetic"}, "notes_on_the_results": {"notes": ["By Löwdin's projections in our DFT code, Ir's d orbitals hold 7.92 electrons, and dxy + dx²−y² − (dxz + dyz)/2 − dz² is −0.04, with z along the axis of Vzz. These counts move charge from anions to cations, so they compare only between sites with like neighbours, and to about 0.03 electron. A positive imbalance makes Vzz more positive, but uneven p orbitals, which aren't counted, often outweigh it.", "The gradient at Ir is less sure than the known error says.", "The gradient at Ni1 and Ni2 is less sure than the known error says. In our repeats of gradients over 0.3 × 10²¹ V/m² that passed our other checks, our DFT code's and VASP's sizes differed by over a quarter at 17 of 48 sites of Ni, against 4% of the sites of most other elements.", "At Ni1, Ni2 and Rh, a coarser mesh of k-points may change the gradient by up to a quarter, or by 0.04 × 10²¹ V/m² where it is small."]}, "run_times": {"this_property": ["Our DFT code, r²SCAN single point with electric field gradients (7 atoms, 4,608 k-points, spin-polarised): 2.6 min on 16 vCPUs (Intel Xeon).", "Our DFT code, r²SCAN single point with electric field gradients on a coarser k-mesh as a check (7 atoms, 2,160 k-points, spin-polarised): 54 s on 16 vCPUs (Intel Xeon).", "Our DFT code, r²SCAN single point (7 atoms, 1,296 k-points, spin-polarised): 70 s on 16 vCPUs (AMD EPYC).", "Together these used 75 vCPU-minutes."]}}